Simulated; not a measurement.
{"formula": "BaScSe2", "space_group": "R-3m", "property": "optical response and colour of a metal", "method": {"name": "r²SCAN+rVV10", "program": "dft", "known_error": "In our tests on 21 metals, its reflectance near 633 nm missed the measured one by 4 percentage points in the median, but by 19 to 28 in copper, TiN and AuAl₂, and in an earlier test by 38 in VN."}, "notes": ["The spectrum is that of independent particles, without local fields or spin–orbit coupling. The free electrons' damping isn't calculated, but taken as 0.1 eV. The transitions between bands are smeared by 0.1 eV, and their lifetimes, which would smooth peaks and dips, are left out.", "A reflectance is a flat surface's at normal incidence, and the colour is that of its mirror reflection in daylight. They and ε are means over polarisations. The film is free-standing and has that mean ε, and the sunlight is AM1.5G. The sphere is far smaller than the wavelength, and a value for a range is a mean over photon energy. The dip is the lowest clear local minimum from 390 to 750 nm, and its place is only rough.", "The lowest plasmon is taken as the first energy at which ε₁ rises through zero with an ε₂ under 2, or under 5 if that zero is sharp. The strongest peak of energy loss can lie far higher."], "structure": {"cell": {"a": 4.111, "c": 21.661}, "sites": [["Ba", "3a", 0, 0, 0], ["Sc", "3b", 0, 0, 0.5], ["Se", "6c", 0, 0, 0.2337]], "relaxed_in": "r²SCAN+rVV10", "starting_structure": "a calculated one from the Alexandria database"}, "values": {"unscreened_plasma_energy_of_free_electrons_eV": 3.87, "least_unscreened_plasma_energy_over_polarisations_eV": 3.71, "polarisation_of_plasmon_and_onset": "none, as they are those of the mean ε", "lowest_plasmon_eV": 1.73, "interband_onset_eV": null, "width_of_clear_window_above_plasmon_eV": 0.0, "reflectance_percent": {"450 nm": 16, "550 nm": 9, "633 nm": 6, "650 nm": 6}, "permittivity_at_633_nm": {"ε1": 1.6, "ε2": 1.2}, "dip_in_reflectance": {"wavelength_nm": 630, "reflectance_percent": 6}, "interband_ε2": {"0.5 eV": 13, "0.75 eV": 5.1, "1 eV": 3.2, "1.25 eV": 2.6, "1.5 eV": 1.9, "2 eV": 0.97, "3 eV": 1.7, "5 eV": 7.2}, "colour_CIELAB": {"L*": 35, "a*": 0, "b*": -19, "C*": 19}, "sunlight_absorbed_by_an_opaque_piece_percent": 62, "daylight_through_a_10_nm_film_percent": 88, "width_of_hyperbolic_range_eV": 0.0, "absorption_of_a_small_sphere_in_water_um2_per_um3": {"400 to 700 nm": 6.1, "700 to 1350 nm": 30}, "mean_interband_ε2_from_800_to_2500_nm": 4.2}, "ground_state": {"method": "r²SCAN+rVV10", "program": "dft", "energy_above_hull_meV_per_atom": 83, "magnetic_order": "none"}, "notes_on_the_results": {"notes": ["The free electrons' plasma energy is 3.87 eV (3.9 across c and 3.7 along c). With the transitions between bands, the lowest plasmon lies at 1.73 eV, where the mean ε₁ rises through zero and ε₂, with the free electrons' part, is 1.5. By axis, the lowest plasmons are: 1.73 eV across c and 1.74 eV along c.", "Up to 8 eV, the mean ε₂ of the transitions between bands has local peaks of 19 at 0.4 eV, 7.5 at 4.8 eV and 7.1 at 7.2 eV. It is already over 1 at 0.3 eV, the lowest energy that is looked at, so no onset is given. But it falls under 1 higher up. Counting only energies below 5 eV, it stays there longest from 1.96 eV, and that stretch ends at 2.84 eV. It is over 1 at the plasmon, so no clear window, in which it would stay under 1, opens there.", "Between 0.5 and 5 eV, a small sphere of it in water absorbs with its most prominent peak at 1.42 eV, where its cross-section for each volume is 54 μm² per μm³ and ε is −2.9 + 2.3i. The sphere's plasmon needs ε₁ near −3.5 and a small ε₂.", "From 7.31 eV to 7.75 eV, ε₁ is negative for one polarisation and positive for another. But to count as hyperbolic it has to be larger in size than ε₂ in both, and no such range is 0.05 eV wide. Within that stretch it comes nearest at 7.36 eV, where ε is 0.45 + 5.7i across c and −0.73 + 8.7i along c."]}, "run_times": {"this_property": ["r²SCAN+rVV10 single point with independent-particle optics (4 atoms, 578 k-points, 289-point k-mesh for the optics, 67 bands, k·p interpolation between the k-points): 24 s on 4 vCPUs (AMD EPYC)."]}}